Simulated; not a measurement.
{"formula": "YFeO3", "space_group": "Pnma", "property": "the electronic and static permittivities, Born charges and optical vibrations at Γ", "method": {"name": "the dielectric response, starting from the crystal as relaxed in r²SCAN", "program": "our DFT code", "run_in": "r²SCAN, with HSE06's ε∞", "as_run": ["Our DFT code calculated the vibrations at Γ and the Born charges in r²SCAN, from the forces and the Berry phases with atoms moved, for the relaxed crystal, in its magnetic order. Perturbation theory here doesn't take that functional with spin, so the electronic permittivity is HSE06's, on the same structure. In our tests HSE06's electronic permittivity was 5% below the measured one in MnO, and 7 to 25% below PBEsol+U's in four oxides."], "by_quantity": ["birefringence: HSE06, on the structure from r²SCAN, of the electrons alone, at long wavelengths; in size", "electronic permittivity: HSE06, on the structure from r²SCAN", "refractive index: HSE06, on the structure from r²SCAN, of the electrons alone, at long wavelengths"], "in_general": "Perturbation theory gives the electronic permittivity and, except in most magnets, the Born charges. Where it can't take the ground state's functional, another stands in. Harmonic vibrations give the ions' part. Against measurements, r²SCAN's electronic permittivity was typically 5% off (HSE06's 2%), at worst 31% high or 66% low, and the top frequency 3%. Across 120 crystals, r²SCAN's static permittivity was typically 4% off below 20, and 21% above. Our DFT code gives the electrons' response and force constants. A repeat uses VASP. Our own scripts take slopes where runs give only forces or Berry phases, impose symmetry and sum rules, find the modes, and apply Gonze and Lee's formulas."}, "notes": ["Our DFT code calculated the vibrations at Γ and the Born charges in r²SCAN, from the forces and the Berry phases with atoms moved, for the relaxed crystal, in its magnetic order. Perturbation theory here doesn't take that functional with spin, so the electronic permittivity is HSE06's, on the same structure. In our tests HSE06's electronic permittivity was 5% below the measured one in MnO, and 7 to 25% below PBEsol+U's in four oxides."], "structure": {"cell": {"a": 5.601, "b": 7.6, "c": 5.269}, "sites": [["Y", "4c", 0.0701, 0.25, 0.4809], ["Fe", "4a", 0, 0, 0], ["O", "4c", 0.4604, 0.25, 0.6115], ["O", "8d", 0.1954, 0.5573, 0.6927]], "relaxed_in": "r²SCAN", "starting_structure": "a measured one from the Crystallography Open Database"}, "values": {"electronic_permittivity": "4.96 (in HSE06, on the structure from r²SCAN)", "static_permittivity": 29.1, "refractive_index": "2.227 (in HSE06, on the structure from r²SCAN)", "birefringence": "0.05 (in HSE06, on the structure from r²SCAN)", "lowest_optical_vibration_at_Γ_in_cm⁻¹": "96 (in r²SCAN)", "highest_vibration_at_Γ_without_the_longitudinal_shift_in_cm⁻¹": "626 (in r²SCAN)", "highest_vibration_at_Γ_with_the_longitudinal_shift_in_cm⁻¹": 689}, "notes_on_the_results": {"notes": ["Electronic permittivity ε∞, with the ions held: 5.07 along a, 4.85 along b and 4.95 along c, with a mean of 4.96. Well below the gap and above the vibrations, the mean gives a refractive index of 2.227, and the birefringence is 0.050.", "Born charges in e, as means over directions: Y +3.84, Fe +4.31, O1 −2.73 (principal values −3.43, −2.77 and −1.99), O2 −2.71 (principal values −3.57, −2.39 and −2.18).", "Static permittivity, with the ions free and the cell held: 27.7 along a, 30.3 along b and 29.2 along c, with a mean of 29.1. Of the 24.1 that the ions add to the mean, 4.11 comes from the vibration at 237 cm⁻¹ (kinetic energy 61% Fe and 35% O), 3.40 from that at 301 cm⁻¹ (55% O and 40% Fe) and 3.17 from that at 167 cm⁻¹ (42% O, 40% Y and 18% Fe). The lowest vibration that adds 0.1 or more is at 132 cm⁻¹ (62% Y and 33% Fe), and adds 0.22. The polar vibrations' mean frequency, weighted by what each adds and taken over inverse squares, is 229 cm⁻¹.", "Optical vibrations at Γ, without the longitudinal shift, run from 96 to 626 cm⁻¹, and number 57. The lowest one's kinetic energy is 63% Y, 20% O and 17% Fe, and the highest one's 100% O. With the field that a long polar wave brings, the highest frequency in any direction is 689 cm⁻¹, and that vibration's kinetic energy is 78% O and 14% Fe.", "For comparison, the crystal was relaxed again and calculated wholly in PBEsol, with a U of 3.5 eV on Fe. Its volume there is 0.6% smaller. That gives a mean electronic permittivity of 6.41 and a static one of 27.5, with the lowest vibration at 91 cm⁻¹."]}, "run_times": {"this_calculation": ["Our DFT code, r²SCAN finite-difference Γ-point phonons with their ground state (20 atoms, 72 k-points, spin-polarised): 18 min on 16 vCPUs (Intel Xeon).", "Our DFT code, r²SCAN single point with Berry-phase polarisation, 18 runs (20 atoms, 120 k-points, spin-polarised): 85 s to 4.9 min each on 16 vCPUs, summing to 49 min.", "Our DFT code, HSE06 single point (20 atoms, 24 k-points, spin-polarised): 1.8 min on 16 vCPUs (Intel Xeon).", "Our DFT code, HSE06 DFPT permittivity and Born charges with their ground state (20 atoms, 24 k-points, spin-polarised): 18 min on 32 vCPUs (Intel Xeon).", "Our DFT code, PBEsol+U single point (20 atoms, 54 k-points, spin-polarised): 13 s on 4 vCPUs (AMD EPYC).", "Our DFT code, PBEsol+U single point (20 atoms, 180 k-points, spin-polarised): 17 s on 16 vCPUs (Intel Xeon).", "Our DFT code, PBEsol+U relaxation (20 atoms, 54 k-points, spin-polarised, 6 steps): 26 s on 16 vCPUs (AMD EPYC).", "Our DFT code, PBEsol+U single point with band energies, 2 runs (20 atoms, 180 k-points, spin-polarised): 15 s (bands at 5 k-points) and 18 s (bands at 102 k-points) on 16 vCPUs (AMD EPYC).", "Our DFT code, PBEsol+U DFPT Γ-point phonons, permittivity and Born charges with their ground state (20 atoms, 72 k-points, 288-point k-mesh for the field's response in a reduced basis, spin-polarised): 20 min on 16 vCPUs (AMD EPYC).", "Together these used 33 vCPU-hours."]}}